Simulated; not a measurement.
{"series": "Ni through openings in monolayer 1T-ZrS₂", "what_changes": "the opening", "about": "These values are gathered from the members' own records, and the series may have further members that aren't given here. A pair of members is compared in the methods that have both. The methods disagree on it if two put it in opposite orders, each by more than any stated margin, and it's otherwise too close to tell if one is within that margin. Signs are counted likewise. A percentage is null where the mean size is within the margin. Agreement between methods doesn't show that they're right.", "quantities": [{"quantity": "the barrier for one neutral atom to pass through, from where it lands on the upper face (0 where it falls into the opening; a low one can hide a deep trap, as it leaves out the energy to get away), in eV", "methods_and_checks": ["Plane-wave PAW DFT in our DFT code, on a neutral, free-standing sheet. r²SCAN+rVV10 (in TaS₂ and NbS₂, rev-vdW-DF2) relaxed the minima and paths, which the learned potential PET-MAD-S 1.6 proposed, and the other functionals are single points at its structures. The barriers are unchecked, as we found no measured one for a metal's passage through a known opening. Against related measurements, mostly on supported sheets or bulk crystals, r²SCAN+rVV10 missed two of our marks. Taking a top under the free atom's energy plus 0.3 eV as passable, it gave 4 of 5 reported outcomes (3 of them inferred with DFT's help), but not the only one that was blocked, Au at bilayer silica. For K on graphene it gave a binding 46% (0.46 eV) stronger, and a height just over 7% lower, than those on graphite, against marks of 25% and 7%. It met our marks on 6 bond lengths in graphene's holes (1.2% off on average; 4 are EXAFS fits of N-doped carbon powders) and on adatoms' sites and magnetism (5 of 6 right, but not Co's site). The search can miss a lower path or minimum. A second one, with other random starts and twice the effort, moved 5 of 58 random cases' barriers by over 0.1 eV: one down by 0.4 eV (53%), and four up by 8 to 14%. Another learned potential led DFT to a barrier over 0.1 eV lower in 2 of 27 (by 4 to 5%), and to such a deeper minimum in 1 of 28 (by 7% of its binding). Cells about twice as large moved 10 barriers by 0.05 eV on average (1.5% of their mean, but 45% of the smallest), and their binding energies by up to 7%, though the cases that depend most on the k-mesh weren't among them. In 4 cases VASP, on the same structures, differed by up to 0.02 eV in the barrier (at most 8%) and up to 0.13 eV in the binding energy (29% of that one)."], "members": [{"member": "no defect", "r²SCAN+rVV10": 2.54, "HSE06+rVV10": 2.49, "rev-vdW-DF2": 2.3, "RPBE": 2.35}, {"member": "one S vacancy in the upper face", "r²SCAN+rVV10": 1.48, "HSE06+rVV10": 1.39, "rev-vdW-DF2": 1.27, "RPBE": 1.51}, {"member": "two S vacancies, one in each face and as close as they can be", "r²SCAN+rVV10": 1.59, "HSE06+rVV10": 1.52, "rev-vdW-DF2": 1.3, "RPBE": 1.45}], "agreement": {"margin": 0.1, "all methods": {"on_each_member's_sign": {"agree": 3, "disagree": 0}, "on_each_pair's_order": {"agree": 2, "disagree": 0, "too_close_to_tell": 1}}, "HSE06+rVV10 against r²SCAN+rVV10": {"on_each_member's_sign": {"agree": 3, "disagree": 0}, "on_each_pair's_order": {"agree": 3, "disagree": 0}, "mean_difference": -0.07, "mean_absolute_difference_as_percent_of_the_mean_size": 3.7, "mean_absolute_difference_in_changes_between_members_as_percent_of_their_mean_size": 3.8}, "rev-vdW-DF2 against r²SCAN+rVV10": {"on_each_member's_sign": {"agree": 3, "disagree": 0}, "on_each_pair's_order": {"agree": 2, "disagree": 0, "too_close_to_tell": 1}, "mean_difference": -0.247, "mean_absolute_difference_as_percent_of_the_mean_size": 13.2, "mean_absolute_difference_in_changes_between_members_as_percent_of_their_mean_size": 7.5}, "RPBE against r²SCAN+rVV10": {"on_each_member's_sign": {"agree": 3, "disagree": 0}, "on_each_pair's_order": {"agree": 2, "disagree": 0, "too_close_to_tell": 1}, "mean_difference": -0.1, "mean_absolute_difference_as_percent_of_the_mean_size": 6.4, "mean_absolute_difference_in_changes_between_members_as_percent_of_their_mean_size": 20.8}}}, {"quantity": "the atom's binding energy in the deepest minimum that was found at the opening with the sheet's atoms in their places, from the free atom (positive where it binds), in eV", "methods_and_checks": ["Plane-wave PAW DFT in our DFT code, on a neutral, free-standing sheet. r²SCAN+rVV10 (in TaS₂ and NbS₂, rev-vdW-DF2) relaxed the minima and paths, which the learned potential PET-MAD-S 1.6 proposed, and the other functionals are single points at its structures. The barriers are unchecked, as we found no measured one for a metal's passage through a known opening. Against related measurements, mostly on supported sheets or bulk crystals, r²SCAN+rVV10 missed two of our marks. Taking a top under the free atom's energy plus 0.3 eV as passable, it gave 4 of 5 reported outcomes (3 of them inferred with DFT's help), but not the only one that was blocked, Au at bilayer silica. For K on graphene it gave a binding 46% (0.46 eV) stronger, and a height just over 7% lower, than those on graphite, against marks of 25% and 7%. It met our marks on 6 bond lengths in graphene's holes (1.2% off on average; 4 are EXAFS fits of N-doped carbon powders) and on adatoms' sites and magnetism (5 of 6 right, but not Co's site). The search can miss a lower path or minimum. A second one, with other random starts and twice the effort, moved 5 of 58 random cases' barriers by over 0.1 eV: one down by 0.4 eV (53%), and four up by 8 to 14%. Another learned potential led DFT to a barrier over 0.1 eV lower in 2 of 27 (by 4 to 5%), and to such a deeper minimum in 1 of 28 (by 7% of its binding). Cells about twice as large moved 10 barriers by 0.05 eV on average (1.5% of their mean, but 45% of the smallest), and their binding energies by up to 7%, though the cases that depend most on the k-mesh weren't among them. In 4 cases VASP, on the same structures, differed by up to 0.02 eV in the barrier (at most 8%) and up to 0.13 eV in the binding energy (29% of that one)."], "members": [{"member": "no defect", "r²SCAN+rVV10": 4.5, "HSE06+rVV10": 3.58, "rev-vdW-DF2": 4.71, "RPBE": 3.96}, {"member": "one S vacancy in the upper face", "r²SCAN+rVV10": 4.78, "HSE06+rVV10": 3.85, "rev-vdW-DF2": 4.91, "RPBE": 4.15}, {"member": "two S vacancies, one in each face and as close as they can be", "r²SCAN+rVV10": 5.07, "HSE06+rVV10": 4.1, "rev-vdW-DF2": 5.13, "RPBE": 4.32}], "agreement": {"margin": 0.1, "all methods": {"on_each_member's_sign": {"agree": 3, "disagree": 0}, "on_each_pair's_order": {"agree": 3, "disagree": 0}}, "HSE06+rVV10 against r²SCAN+rVV10": {"on_each_member's_sign": {"agree": 3, "disagree": 0}, "on_each_pair's_order": {"agree": 3, "disagree": 0}, "mean_difference": -0.94, "mean_absolute_difference_as_percent_of_the_mean_size": 19.7, "mean_absolute_difference_in_changes_between_members_as_percent_of_their_mean_size": 8.8}, "rev-vdW-DF2 against r²SCAN+rVV10": {"on_each_member's_sign": {"agree": 3, "disagree": 0}, "on_each_pair's_order": {"agree": 3, "disagree": 0}, "mean_difference": 0.133, "mean_absolute_difference_as_percent_of_the_mean_size": 2.8, "mean_absolute_difference_in_changes_between_members_as_percent_of_their_mean_size": 26.3}, "RPBE against r²SCAN+rVV10": {"on_each_member's_sign": {"agree": 3, "disagree": 0}, "on_each_pair's_order": {"agree": 3, "disagree": 0}, "mean_difference": -0.64, "mean_absolute_difference_as_percent_of_the_mean_size": 13.4, "mean_absolute_difference_in_changes_between_members_as_percent_of_their_mean_size": 36.8}}}]}